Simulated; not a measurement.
{"formula": "Al2SiS", "space_group": "I-42d", "property": "vacancy", "of": {"defect": "Al vacancy", "charge": 0}, "method": {"name": "r²SCAN supercell, relaxed in a fixed cell", "program": "dft", "known_error": "In 25 pure metals the vacancy's energy was 0.3 eV from the measured one on average and up to 1.1 eV off, and five vacancies other than O's in compounds with a gap were 0.2 to 1.1 eV too low; no alloy or metallic compound was checked, and of magnetic compounds only two oxides, whose O vacancies were 0.3 and 0.9 eV too high."}, "notes": ["It is in a supercell of 64 atoms that repeats every 11.1 Å.", "This functional tends to spread holes that may really be localised, with a distortion and a deep level, and no starting structure was made to localise a single one.", "Only the neutral defect was calculated, though in a crystal with a gap a charged one may cost less.", "The remaining notes are on the crystal's structure and ground state.", "The gap in r²SCAN is typically 20 to 30% too narrow, by our tests."], "caution": "Some of these results are doubtful; see the notes after them.", "structure": {"cell": {"a": 5.545, "c": 11.265}, "sites": [["Al", "8d", 0.2469, 0.25, 0.125], ["Si", "4a", 0, 0, 0], ["S", "4b", 0, 0, 0.5]], "relaxed_in": "r²SCAN", "starting_structure": "a calculated one from the Alexandria database"}, "values": {"formation_energy_with_its_atom_put_in_its_element_eV": 2.35, "the_same_with_no_atom_moved_eV": 3.3, "element_as": "fcc Al (space group Fm-3m)", "change_of_net_moment_muB": null}, "ground_state": {"method": "r²SCAN", "program": "dft", "energy_above_hull_meV_per_atom": 77, "magnetic_order": "none"}, "notes_on_the_results": {"notes": ["Relaxing moves the nearest atoms: 2 Si by 0.55 Å inwards; 2 S by 0.14 Å outwards. The distances that shorten by 0.4 Å or more, to under 3.6 Å, are 1 Si–Si from 3.95 to 2.46 Å and 4 Al–Al from 3.93 to 3.48 Å. Further out, 2 Al move by 0.9 Å.", "It has no moment in this cell, where both spins share an odd number of electrons equally, though a lone vacancy would have at least one unpaired. The crystal's gap in r²SCAN is 1.42 eV, and the vacancy leaves 1.0 holes in the valence band or near it. Electrons or holes crowd the band of so small a cell, and an estimate of that, 0.06 eV, has been taken off the energy.", "A learned potential (PET-OMat) gave DFT its first guess, and found no other low minimum by pushing the atoms around this vacancy. From the undistorted crystal, DFT reached the same energy. A further starting structure for DFT had a new bond between two of the vacancy's anions. That gave no clearly lower form.", "The crystal lies above a mixture that has elemental Al, so Al's chemical potential in it may be above the element's, which would raise the energy by as much."]}, "run_times": {"this_property": ["The learned potential PET-OMat, relaxations of a supercell with a vacancy (63 atoms, 1 defect position): 44 s on 16 vCPUs (AMD EPYC).", "r²SCAN relaxation in a fixed cell, 4 runs (9 k-points): from 12 s (64 atoms, 7 steps) to 65 s (63 atoms, 13 steps) on 16 vCPUs, summing to 2.6 min.", "r²SCAN single point, 8 runs (63 atoms): from 12 s to 42 s (both of those: 9 k-points, spin-polarised) on 16 vCPUs, summing to 3.6 min.", "r²SCAN single point, 2 runs (8 atoms): 8 s (72 k-points) and 9 s (128 k-points) on 4 vCPUs (Intel Xeon).", "Together these used 1.9 vCPU-hours.", "Its runs, timed or not, include those on the perfect crystal, but not any shared ones behind its element's energy."]}}